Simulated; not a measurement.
{"formula": "CuAuGa2Te4", "space_group": "I-4", "property": "Pockels effect", "method": {"name": "r²SCAN perturbation theory for χ⁽²⁾, the Raman tensors and the Born charges, and r²SCAN+rVV10 finite displacements for the vibrations at Γ, in a clamped cell at 0 K and at low optical frequency", "program": "The DFT code, with our own scripts for combining those by Veithen, Gonze and Ghosez's formula", "known_error": "The error of these figures isn't known, since our tests against measurement counted no such run."}, "notes": ["Copper's filled 3d levels lie too high in r²SCAN, which often makes the gap far too narrow, so the electrons' response may be several times too large.", "If spin–orbit coupling, which this response leaves out, makes the real gap narrower than r²SCAN's is without it, the electrons' response is probably larger, and if it closes or inverts the gap these values don't hold.", "The remaining notes are on the crystal's structure and ground state.", "The ground state's two gaps alone don't show whether spin–orbit coupling has inverted the bands.", "r²SCAN+rVV10 puts Cu's and Ag's filled d levels too high, so such a compound's gap is typically 0.6 to 1.1 eV too narrow, and can close.", "With spin–orbit coupling a gap in r²SCAN+rVV10 is usually too narrow, unless the bands are inverted, so it needn't be nearer the real one than the gap without."], "caution": "Some of these results are doubtful; see the notes after them.", "values": {"largest_r_pm_per_V": null, "largest_n3r_pm_per_V": null, "largest_n3r_over_the_permittivity_along_the_field_pm_per_V": null}, "structure": {"cell": {"a": 6.107, "c": 12.09}, "sites": [["Cu", "2a", 0, 0, 0], ["Au", "2c", 0, 0.5, 0.25], ["Ga", "2b", 0, 0, 0.5], ["Ga", "2d", 0, 0.5, 0.75], ["Te", "8g", 0.2388, 0.2494, 0.8797]], "relaxed_in": "r²SCAN+rVV10", "starting_structure": "a calculated one from the Open Quantum Materials Database"}, "ground_state": {"method": "r²SCAN+rVV10", "program": "dft", "energy_above_hull_meV_per_atom": 22, "magnetic_order": "none"}, "notes_on_the_results": {"notes": ["This run failed a check, so its figures are only in these notes, as calculated, and aren't given as values. In r²SCAN+rVV10 the least direct gap is only 0.37 eV, under our limit of 0.7 eV, below which a response of third order depends strongly on the gap, and may not be converged.", "The electrons' response keeps r²SCAN's own gap, which is about 0.4 eV on its k-mesh, though a mesh can miss the band edges. The cell is clamped, as above its acoustic resonances, so the part that a piezoelectric strain adds is left out.", "r in pm/V, with its electrons' and its ions' parts in brackets, and x, y and z along a, b and c: r₄₁ = +9.54 (+9.18, +0.36), r₆₃ = +9.09 (+9.21, −0.11), r₁₃ = +0.28 (+0.38, −0.10), r₅₁ = +0.14 (+0.38, −0.24), and symmetry gives the rest.", "The largest coefficient for any polarisation of the light and direction of the field is 10.9 pm/V, for light polarised at θ = 54° from z and φ = 44° from x, and a field at θ = 57° from z and φ = 45° from x. The clamped permittivity along that field is 15.8.", "Of that coefficient, taken as positive, the electrons give +10.6 pm/V and the ions +0.25. The ions' largest parts come from the vibrations at 34 cm⁻¹ (+0.27 pm/V, with its kinetic energy 47% on Au, 35% on Te and 10% on Cu), 194 cm⁻¹ (−0.23 pm/V, with 61% on Ga and 39% on Te) and 119 cm⁻¹ (+0.17 pm/V, with 47% on Te, 26% on Au and 18% on Cu).", "The electrons' refractive index n at low frequency is 3.660 for light polarised across c and 3.665 along it. A field E changes the refractive index n by −n³rE/2.", "The product n³r reaches 533 pm/V, for about the same light and field as r.", "The ratio of n³r to the clamped permittivity along the field reaches 33.8 pm/V, for about the same light and field as r."]}, "run_times": {"this_property": ["r²SCAN DFPT Raman tensors and χ⁽²⁾ with their ground state (8 atoms, 4×4×4 k-mesh, 7×7×7 k-mesh for the density and further k-points of its own for the field's response): 25 min on 16 vCPUs (AMD EPYC).", "r²SCAN+rVV10 finite-difference Γ-point phonons with their ground state (8 atoms, 200 k-points): 1.8 min on 16 vCPUs (AMD EPYC).", "r²SCAN DFPT permittivity and Born charges with their ground state (8 atoms, 200 k-points, further k-points of its own for the field's response): 1.8 min on 16 vCPUs (AMD EPYC).", "Together these used 7.8 vCPU-hours."]}}